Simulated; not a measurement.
{"material": "amorphous Ga₀.₅Y₀.₅O₁.₂₉N₀.₁₄ on GaN", "family": "amorphous insulators on GaN and silicon carbide", "design": {"channel": "GaN", "host": "Ga", "guest": "Y", "share": 0.5, "nitrogen": 0.1}, "what": "one cell of amorphous Ga₀.₅Y₀.₅O₁.₂₉N₀.₁₄", "formula": "Ga23Y23N6O60", "method": "Quenched from the melt with the learned potential PET-MAD, which also gave the vibrations, and relaxed with its cell in r²SCAN (our DFT code). The gap with vibrations is from one snapshot, so its difference from the gap at rest is noisy. A gap is at Γ. It passes over one filled level for every 20 anions, and up to as many empty ones that are spread over fewer than ten atoms. The optical permittivity is from r²SCAN in VASP.", "check_against_measurements": {"summary": "Barriers for holes were compared with 18 photoemission values from three groups, mostly of simple oxides on GaN. A change of insulator within one group's values was 0.63 eV off, against 1.03 eV for predicting no change, but among the metal oxides alone it was hardly better than predicting no change. Barriers for electrons failed the same check (1.6 eV off, no better than no change), and oxynitrides, the interface's own dipole and the other properties are unchecked.", "properties": {"barrier for holes": {"bar": "missed, with an error in a change of 0.63 eV, where 0.5 was allowed and predicting no change gives 1.03", "least_change_taken_as_resolved": "0.65 eV"}}, "failed": {"barrier for electrons": "an error in a change of 1.63 eV, against a bar of 0.50 and 1.60 for predicting no change"}}, "known_limit": "Against 12 measured cases on GaN and SiC, ten of this method's conduction edges were within about 0.8 eV, as often high as low. MgO's was about 3 eV too low, and that of an oxide of Al and Ti 1.5 eV too high. So a change in the barrier for electrons between insulators was no better than predicting none.", "caveats": ["By our own rule, a cell is partly crystallised if its cations' strongest Bragg peak is over half a perfect crystal's. Glassy ones have 0.15 to 0.4 of it, and some lie between.", "The hybrid's gaps of these glasses can miss those of real films by about 2 eV either way. Silica's is 9.9 eV against a measured 8.9 (Afanas'ev and Stesmans, 2000), and MgO's barriers on GaN are 2.3 eV for holes and 0.1 for electrons, against a measured 1.2 and 2.8 (Supardan and colleagues, 2019)."], "quench_ps": 13.8, "partly_crystallised": false, "density_g_cm3": 4.984, "optical_permittivity_zz": 3.692, "gap_ev": {"r2scan": 2.988, "hse06": 3.92, "dielectric_dependent_pbe0": 4.833, "dielectric_dependent_pbe0_with_vibrations": 4.667}, "cations": {"Ga": {"anions_around": 4.174, "median_bond_angstrom": 1.886}, "Y": {"anions_around": 6.522, "median_bond_angstrom": 2.308}}, "largest_force_left_ev_angstrom": 0.022, "structure_from_learned_potential": {"lattice_angstrom": [[11.629, 0.0, 0.0], [0.0, 11.629, 0.0], [0.0, 0.0, 11.629]], "sites_fractional": [["O", 0.3257, 0.0455, 0.5877], ["O", 0.6168, 0.949, 0.9659], ["O", 0.4735, 0.9705, 0.7699], ["Ga", 0.9261, 0.1654, 0.7671], ["O", 0.6434, 0.6232, 0.0005], ["Y", 0.3114, 0.3363, 0.1573], ["Ga", 0.7161, 0.2282, 0.5875], ["O", 0.1256, 0.4685, 0.4204], ["Y", 0.3406, 0.2382, 0.446], ["Y", 0.7908, 0.5174, 0.5315], ["Y", 0.027, 0.302, 0.0384], ["O", 0.4612, 0.8233, 0.5751], ["N", 0.2548, 0.6149, 0.9446], ["O", 0.5863, 0.1613, 0.6609], ["O", 0.1797, 0.8514, 0.0841], ["Y", 0.2586, 0.5792, 0.3463], ["Ga", 0.838, 0.2838, 0.2983], ["Y", 0.6546, 0.0425, 0.8082], ["O", 0.1882, 0.074, 0.7686], ["Y", 0.7234, 0.7927, 0.9817], ["O", 0.8367, 0.6112, 0.1907], ["Ga", 0.4918, 0.2896, 0.6951], ["Ga", 0.4644, 0.8126, 0.7458], ["Ga", 0.1274, 0.5378, 0.0044], ["O", 0.899, 0.3796, 0.4144], ["O", 0.1607, 0.1912, 0.48], ["O", 0.0157, 0.1864, 0.6414], ["O", 0.5801, 0.3748, 0.7956], ["Ga", 0.3801, 0.0363, 0.2783], ["O", 0.8638, 0.8401, 0.3013], ["N", 0.4299, 0.3539, 0.5647], ["O", 0.4662, 0.1098, 0.3937], ["Ga", 0.8079, 0.9769, 0.5899], ["O", 0.6713, 0.5513, 0.3757], ["N", 0.486, 0.0098, 0.1633], ["O", 0.4811, 0.5917, 0.6825], ["Y", 0.9903, 0.8597, 0.732], ["O", 0.0586, 0.9089, 0.8955], ["Ga", 0.6114, 0.9324, 0.2356], ["N", 0.868, 0.829, 0.5802], ["O", 0.6707, 0.6929, 0.5474], ["Ga", 0.1736, 0.8332, 0.248], ["O", 0.7752, 0.4423, 0.9276], ["O", 0.7231, 0.0367, 0.1873], ["O", 0.0712, 0.6842, 0.7383], ["Y", 0.9842, 0.513, 0.2932], ["Ga", 0.1438, 0.0894, 0.6133], ["Ga", 0.3633, 0.2034, 0.9492], ["Ga", 0.3448, 0.0595, 0.7512], ["N", 0.2337, 0.5257, 0.6755], ["O", 0.9026, 0.8432, 0.0758], ["O", 0.9877, 0.1756, 0.9071], ["Y", 0.2718, 0.8548, 0.5465], ["O", 0.7644, 0.5787, 0.7157], ["Ga", 0.2877, 0.7334, 0.0445], ["Y", 0.9961, 0.7996, 0.4382], ["O", 0.3278, 0.6771, 0.1933], ["O", 0.8538, 0.0242, 0.7455], ["Y", 0.6147, 0.1697, 0.1139], ["Y", 0.7263, 0.73, 0.3628], ["O", 0.4561, 0.2635, 0.0589], ["O", 0.3943, 0.2087, 0.7952], ["O", 0.1625, 0.7043, 0.4957], ["O", 0.0066, 0.6497, 0.9948], ["Y", 0.7326, 0.4763, 0.1157], ["Ga", 0.4606, 0.9474, 0.0154], ["O", 0.6134, 0.892, 0.3875], ["O", 0.0507, 0.1102, 0.1242], ["O", 0.2887, 0.9129, 0.3376], ["O", 0.344, 0.0413, 0.9519], ["O", 0.358, 0.3958, 0.3262], ["Y", 0.6132, 0.5609, 0.8204], ["O", 0.0378, 0.4405, 0.915], ["Ga", 0.1077, 0.589, 0.6002], ["O", 0.1003, 0.9364, 0.5787], ["Y", 0.8994, 0.0005, 0.2012], ["O", 0.8013, 0.2638, 0.726], ["O", 0.7512, 0.0969, 0.508], ["Y", 0.5584, 0.415, 0.3655], ["O", 0.4135, 0.5937, 0.4592], ["O", 0.0631, 0.9397, 0.3062], ["O", 0.2196, 0.2458, 0.0048], ["Y", 0.142, 0.0612, 0.9604], ["Y", 0.0395, 0.3437, 0.5344], ["O", 0.4295, 0.793, 0.0036], ["N", 0.0803, 0.6972, 0.2623], ["Ga", 0.7404, 0.7636, 0.6824], ["O", 0.683, 0.3573, 0.5118], ["Y", 0.547, 0.9984, 0.5285], ["O", 0.283, 0.1701, 0.2567], ["O", 0.9755, 0.4963, 0.6289], ["O", 0.6045, 0.7552, 0.796], ["O", 0.1464, 0.4476, 0.1415], ["O", 0.3066, 0.7843, 0.737], ["Ga", 0.7167, 0.3167, 0.8544], ["Ga", 0.2371, 0.645, 0.7868], ["Y", 0.5108, 0.6585, 0.1349], ["Ga", 0.9334, 0.7346, 0.1957], ["O", 0.5494, 0.4859, 0.1799], ["Ga", 0.3715, 0.496, 0.6061], ["O", 0.6878, 0.3006, 0.242], ["Y", 0.9267, 0.5658, 0.8195], ["O", 0.6861, 0.1881, 0.9386], ["O", 0.9241, 0.1552, 0.3175], ["O", 0.6698, 0.9228, 0.6574], ["Y", 0.1084, 0.1161, 0.3078], ["Ga", 0.0408, 0.8011, 0.0013], ["O", 0.6434, 0.7841, 0.1786], ["O", 0.901, 0.3711, 0.1725], ["Ga", 0.5164, 0.6746, 0.5486], ["O", 0.8392, 0.7651, 0.8268], ["O", 0.8981, 0.6329, 0.4235]]}, "structure_after_r2scan": {"lattice_angstrom": [[11.726, 0.093, -0.26], [0.093, 11.495, 0.099], [-0.26, 0.099, 11.607]], "sites_fractional": [["O", 0.3151, 0.0568, 0.5939], ["O", 0.6095, 0.97, 0.9779], ["O", 0.4759, 0.9668, 0.7567], ["Ga", 0.9271, 0.1774, 0.7683], ["O", 0.6278, 0.6022, 0.0058], ["Y", 0.324, 0.3315, 0.1688], ["Ga", 0.7123, 0.2299, 0.5812], ["O", 0.1261, 0.4884, 0.4417], ["Y", 0.3498, 0.2217, 0.4665], ["Y", 0.798, 0.5043, 0.5358], ["Y", 0.041, 0.3009, 0.0472], ["O", 0.4671, 0.8207, 0.5737], ["N", 0.2631, 0.622, 0.9633], ["O", 0.5927, 0.1661, 0.6642], ["O", 0.1898, 0.886, 0.086], ["Y", 0.2639, 0.5618, 0.3089], ["Ga", 0.8481, 0.2805, 0.2866], ["Y", 0.651, 0.0384, 0.8093], ["O", 0.1839, 0.0414, 0.7664], ["Y", 0.692, 0.7902, 0.9928], ["O", 0.8443, 0.6133, 0.186], ["Ga", 0.4935, 0.2904, 0.7048], ["Ga", 0.4567, 0.8051, 0.7487], ["Ga", 0.1348, 0.5529, 0.0254], ["O", 0.8999, 0.3771, 0.4119], ["O", 0.1618, 0.2045, 0.48], ["O", 0.0174, 0.183, 0.6444], ["O", 0.5856, 0.3831, 0.7957], ["Ga", 0.3831, 0.0341, 0.2829], ["O", 0.8596, 0.8291, 0.2879], ["N", 0.4327, 0.3609, 0.5734], ["O", 0.4702, 0.0861, 0.4108], ["Ga", 0.8301, 0.9803, 0.6177], ["O", 0.6285, 0.5457, 0.2477], ["N", 0.4856, 0.0123, 0.1711], ["O", 0.4831, 0.6049, 0.6826], ["Y", 0.0875, 0.8564, 0.7135], ["O", 0.0376, 0.9126, 0.8814], ["Ga", 0.613, 0.9298, 0.2403], ["N", 0.9106, 0.8389, 0.6144], ["O", 0.6354, 0.6071, 0.4738], ["Ga", 0.1807, 0.8268, 0.2406], ["O", 0.7882, 0.451, 0.9116], ["O", 0.7227, 0.0352, 0.202], ["O", 0.0702, 0.6822, 0.7902], ["Y", 0.9855, 0.5186, 0.2986], ["Ga", 0.1496, 0.0956, 0.6096], ["Ga", 0.3597, 0.208, 0.9503], ["Ga", 0.3436, 0.0533, 0.7603], ["N", 0.2359, 0.5263, 0.6876], ["O", 0.8805, 0.8488, 0.0632], ["O", 0.9964, 0.1891, 0.9062], ["Y", 0.2802, 0.8662, 0.5246], ["O", 0.7668, 0.6057, 0.6944], ["Ga", 0.2788, 0.7619, 0.0404], ["Y", 0.9885, 0.8031, 0.4326], ["O", 0.3142, 0.7193, 0.2018], ["O", 0.8342, 0.0523, 0.7599], ["Y", 0.6221, 0.1612, 0.0984], ["Y", 0.7235, 0.7005, 0.3228], ["O", 0.4615, 0.2629, 0.058], ["O", 0.3904, 0.2094, 0.7957], ["O", 0.1404, 0.7309, 0.5411], ["O", 0.0154, 0.6668, 0.0329], ["Y", 0.7436, 0.4746, 0.112], ["Ga", 0.4568, 0.9523, 0.0245], ["O", 0.6259, 0.8672, 0.3877], ["O", 0.0518, 0.112, 0.1272], ["O", 0.2816, 0.9222, 0.3423], ["O", 0.3439, 0.0431, 0.9429], ["O", 0.3518, 0.3715, 0.3526], ["Y", 0.6257, 0.5698, 0.8173], ["O", 0.0521, 0.4524, 0.9325], ["Ga", 0.1207, 0.5759, 0.5819], ["O", 0.1103, 0.9567, 0.5408], ["Y", 0.8994, 0.9967, 0.1951], ["O", 0.8102, 0.292, 0.7089], ["O", 0.7525, 0.0872, 0.5213], ["Y", 0.5282, 0.4508, 0.3834], ["O", 0.3953, 0.5933, 0.4588], ["O", 0.0578, 0.9284, 0.2954], ["O", 0.223, 0.244, 0.0128], ["Y", 0.1378, 0.047, 0.9702], ["Y", 0.04, 0.3381, 0.5344], ["O", 0.4264, 0.7998, 0.0019], ["N", 0.0836, 0.6942, 0.2747], ["Ga", 0.7952, 0.7669, 0.7011], ["O", 0.6776, 0.3566, 0.4906], ["Y", 0.5781, 0.9789, 0.5248], ["O", 0.2845, 0.1633, 0.2691], ["O", 0.9823, 0.4952, 0.6327], ["O", 0.5903, 0.7592, 0.8253], ["O", 0.1583, 0.4559, 0.1633], ["O", 0.2958, 0.7885, 0.7389], ["Ga", 0.7264, 0.3207, 0.8448], ["Ga", 0.233, 0.6388, 0.8027], ["Y", 0.4908, 0.6432, 0.1279], ["Ga", 0.949, 0.7349, 0.1742], ["O", 0.4087, 0.4986, 0.1998], ["Ga", 0.3693, 0.501, 0.6144], ["O", 0.7085, 0.2976, 0.2037], ["Y", 0.9382, 0.5483, 0.8153], ["O", 0.6965, 0.1902, 0.9265], ["O", 0.9311, 0.1494, 0.319], ["O", 0.6945, 0.8971, 0.6694], ["Y", 0.1152, 0.1008, 0.3157], ["Ga", 0.9665, 0.7918, 0.9407], ["O", 0.6251, 0.7848, 0.167], ["O", 0.9192, 0.3771, 0.1746], ["Ga", 0.5132, 0.6722, 0.5392], ["O", 0.8353, 0.7364, 0.8609], ["O", 0.8815, 0.6267, 0.4252]]}, "run_times": ["r²SCAN and HSE06 on the channel's crystal in our DFT code (4 atoms): 11 s on 16 vCPUs (Intel Xeon).", "melt, quench and vibrations of the glass with PET-MAD, 6 runs (112 atoms): 2,056 to 2,208 s each on 4 vCPUs (AMD EPYC).", "r²SCAN relaxation of the glass in our DFT code, 6 runs (112 atoms): 217 to 766 s each on 16 vCPUs (Intel Xeon).", "levels of the glass in our DFT code, once with HSE06 and twice with dielectric-dependent PBE0, 6 runs (112 atoms): 439 to 732 s each on 16 vCPUs (Intel Xeon).", "melt and quench of the insulator on the channel with PET-MAD, 10 runs (293 atoms): 1,426 to 2,333 s each on 16 vCPUs (AMD EPYC).", "r²SCAN relaxation of the stack in our DFT code, 10 runs (383 atoms): 389 to 829 s each on 16 vCPUs (Intel Xeon)."]}